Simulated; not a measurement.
{"what": "The passage of one Sn atom through monolayer 1H-WS₂ with one W vacancy.", "series": ["Metals through monolayer 1H-WS₂ with one W vacancy (the metal changes)", "Sn through openings in monolayer 1H-WS₂ (the opening changes)", "Sn through sheets with one metal vacancy (the sheet changes)"], "method": "Plane-wave PAW DFT in our DFT code, with a smooth cutoff about 330 eV, Gaussian smearing of 0.01 eV, a dipole correction and a search for lower electronic states at each minimum and top. Structures, and every value that names no other method, are from r²SCAN+rVV10 on Γ alone, at its own lattice constant. The values of HSE06+rVV10, rev-vdW-DF2, RPBE are single points at those structures, and not their own minima or saddles. HSE06's rVV10 has our DFT code's own fitted damping. RPBE has no dispersion. Each value under energies includes the change that r²SCAN+rVV10 gave on a Γ-centred 3×3 k-mesh. The periodic cell is neutral, with one guest, and the sheet free-standing, with no substrate, metal film or field. Energies are static, with no zero-point or thermal terms, and with collinear spin and no spin–orbit coupling.", "search": "The learned potential PET-MAD-S 1.6 proposed the structures: it dropped the atom on up to ten spots of each face (or of one, where they're alike) and put it at 16 random places in the sheet, all within 2.4 Å of the defect's middle, and relaxed 2 ways through, of which 1 had its minima relaxed in DFT. The minima and tops given here were then relaxed in r²SCAN+rVV10, with every atom free and the cell fixed, the tops by a climbing elastic band. The atom was also dropped into the widest channel in r²SCAN+rVV10 itself. The path is the lowest over all those hops, which may be joined through copies by symmetry. Hops that looked far lower than the highest weren't climbed. No path was tried on which the atom stays behind in place of one of the sheet's, so a lower route may exist.", "lab_check": "The barriers are unchecked, as we found no measured one for a metal's passage through a known opening. Against related measurements, mostly on supported sheets or bulk crystals, r²SCAN+rVV10 missed two of our marks. Taking a top under the free atom's energy plus 0.3 eV as passable, it gave 4 of 5 reported outcomes (3 of them inferred with DFT's help), but not the only one that was blocked, Au at bilayer silica. For K on graphene it gave a binding 46% (0.46 eV) stronger, and a height just over 7% lower, than those on graphite, against marks of 25% and 7%. It met our marks on 6 bond lengths in graphene's holes (1.2% off on average; 4 are EXAFS fits of N-doped carbon powders) and on adatoms' sites and magnetism (5 of 6 right, but not Co's site).", "known_errors": "The search can miss a lower path or minimum. A second one, with other random starts and twice the effort, moved 5 of 58 random cases' barriers by over 0.1 eV: one down by 0.4 eV (53%), and four up by 8 to 14%. Another learned potential led DFT to a barrier over 0.1 eV lower in 2 of 27 (by 4 to 5%), and to such a deeper minimum in 1 of 28 (by 7% of its binding). Cells about twice as large moved 10 barriers by 0.05 eV on average (1.5% of their mean, but 45% of the smallest), and their binding energies by up to 7%, though the cases that depend most on the k-mesh weren't among them. In 4 cases VASP, on the same structures, differed by up to 0.02 eV in the barrier (at most 8%) and up to 0.13 eV in the binding energy (29% of that one).", "definitions": "A minimum counts if the guest has pulled none of the sheet's atoms from its place and lies within 3.2 Å of the defect's axis, or else only where no other was found. A landing is the lowest such one that an atom dropped from that side relaxed into, which can lie within the sheet, or at which the proposed paths stopped at over 2.1 Å from the middle on that side, if the way from there has the same top. A barrier is the path's top over that landing, so it leaves out the energy to get away again afterwards. The binding energy is the free atom's and the empty sheet's, less that of the deepest minimum that counts, which needn't lie on the path. A height is over the sheet's middle plane, as that lies about the atom. The solid metal is β-Sn.", "empty_sheet": {"cell": "W26S54", "unstrained_lattice_constant_A": 3.17, "faces_are_alike": true, "widest_straight_channel_radius_to_the_nuclei_A": 1.91, "cell_moment_muB": {"r²SCAN+rVV10": 0.0, "HSE06+rVV10": 0.0, "rev-vdW-DF2": 0.0, "RPBE": 0.0}, "highest_filled_and_lowest_empty_level_from_the_upper_vacuum_eV": {"r²SCAN+rVV10": [-5.85, -5.22], "HSE06+rVV10": [-6.18, -5.13]}, "about": "This is the lowest form that was found from starts near the plain cut. One whose atoms have hopped to other sites could be lower.", "largest_move_as_the_opening_relaxed_A": 0.09}, "free_atom_moment_muB": {"r²SCAN+rVV10": 2.0, "HSE06+rVV10": 2.0, "rev-vdW-DF2": 2.0, "RPBE": 2.0}, "outcome": "A trap lies on the path, out of which the atom has to climb about 2.1 eV in r²SCAN+rVV10, more than the barrier from above. In r²SCAN+rVV10 the opening holds the atom 4.0 eV more tightly than the perfect sheet does, so getting away costs more than passing.", "energies": {"barrier_from_above_eV": {"r²SCAN+rVV10": 1.09, "HSE06+rVV10": 0.9, "rev-vdW-DF2": 1.04, "RPBE": 1.18}, "binding_energy_eV": {"r²SCAN+rVV10": 5.0, "HSE06+rVV10": 5.79, "rev-vdW-DF2": 4.43, "RPBE": 3.56}, "top_over_the_free_atom_eV": {"r²SCAN+rVV10": -2.84, "HSE06+rVV10": -3.4, "rev-vdW-DF2": -2.71, "RPBE": -1.79}, "top_over_the_deepest_minimum_eV": {"r²SCAN+rVV10": 2.15, "HSE06+rVV10": 2.39, "rev-vdW-DF2": 1.71, "RPBE": 1.77}, "deepest_minimum_over_the_solid_metal_eV": {"r²SCAN+rVV10": -1.61}, "top_over_the_solid_metal_eV": {"r²SCAN+rVV10": 0.55}, "deepest_minimum_over_an_adatom_on_the_perfect_sheet_eV": {"r²SCAN+rVV10": -3.98, "HSE06+rVV10": -4.8, "rev-vdW-DF2": -3.4, "RPBE": -3.09}, "top_over_an_adatom_on_the_perfect_sheet_eV": {"r²SCAN+rVV10": -1.83, "HSE06+rVV10": -2.41, "rev-vdW-DF2": -1.68, "RPBE": -1.32}}, "agreement": {"barrier_from_above": "The 4 functionals span 0.28 eV (26% of r²SCAN+rVV10's value), and agree on the sign.", "binding_energy": "The 4 functionals span 2.23 eV (45% of r²SCAN+rVV10's value), and agree on the sign.", "top_over_the_free_atom": "The 4 functionals span 1.61 eV (57% of r²SCAN+rVV10's value), and agree on the sign."}, "landing_from_above": {"height_A": 2.86, "nearest_neighbours_A": {"S": [2.5, 2.51, 2.51]}, "guest_hirshfeld_moment_muB": 0.0, "guest_bader_charge_e": 1.08, "largest_move_of_a_sheet_atom_A": 0.42, "cell_moment_muB": {"r²SCAN+rVV10": 0.0, "HSE06+rVV10": 0.0, "rev-vdW-DF2": 0.0, "RPBE": 0.0}, "highest_filled_and_lowest_empty_level_from_the_upper_vacuum_eV": {"r²SCAN+rVV10": [-5.22, -4.81], "HSE06+rVV10": [-5.47, -4.67]}}, "deepest_minimum": {"height_A": 0.0, "nearest_neighbours_A": {"S": [2.51, 2.51, 2.51, 2.51, 2.58, 2.58], "W": [3.21, 3.21, 3.29, 3.29]}, "guest_hirshfeld_moment_muB": 0.08, "guest_bader_charge_e": 1.63, "largest_move_of_a_sheet_atom_A": 0.12, "cell_moment_muB": {"r²SCAN+rVV10": 2.0, "HSE06+rVV10": 2.0, "rev-vdW-DF2": 2.0, "RPBE": 2.0}, "about_the_moments": "On the finer k-mesh r²SCAN+rVV10 gives the cell 0.0 μB, so these moments, and the splitting of any levels, come partly from the coarser one.", "highest_filled_and_lowest_empty_level_from_the_upper_vacuum_eV": {"r²SCAN+rVV10": [-5.51, -5.19], "HSE06+rVV10": [-5.76, -5.05]}}, "top_of_the_path": {"height_A": 1.65, "nearest_neighbours_A": {"S": [2.33, 2.37, 2.37]}, "guest_hirshfeld_moment_muB": 0.0, "guest_bader_charge_e": 1.33, "largest_move_of_a_sheet_atom_A": 0.64, "cell_moment_muB": {"r²SCAN+rVV10": 0.0, "HSE06+rVV10": 0.0, "rev-vdW-DF2": 0.0, "RPBE": 0.0}, "highest_filled_and_lowest_empty_level_from_the_upper_vacuum_eV": {"r²SCAN+rVV10": [-5.21, -4.79], "HSE06+rVV10": [-5.35, -4.71]}, "energy_of_bending_the_sheet_alone_eV": 1.79}, "path": {"about": "From above to below, in r²SCAN+rVV10, without the finer mesh. Energies count from the landing from above, and the images' include the smearing's entropy.", "steps": [{"minimum_eV": 0.0, "height_A": 2.86, "nearest_neighbours_A": {"S": [2.5, 2.51, 2.51]}}, {"hop": "climbed", "top_eV": 1.09, "images_height_A": [2.86, 2.3, 1.65, 0.82, 0.27, 0.0], "images_eV": [0.0, 0.45, 1.09, 0.02, -0.82, -1.02], "images_cell_moment_muB": [0.0, 0.0, 0.0, 2.0, 2.0, 2.0]}, {"minimum_eV": -1.02, "height_A": 0.0, "nearest_neighbours_A": {"S": [2.51, 2.51, 2.51, 2.51, 2.58, 2.58], "W": [3.21, 3.21, 3.29, 3.29]}}, {"hop": "a copy of another by symmetry", "top_eV": 1.09, "images_height_A": [-0.0, -0.27, -0.82, -1.65, -2.3, -2.86], "images_eV": [-1.02, -0.82, 0.02, 1.09, 0.45, 0.0], "images_cell_moment_muB": [2.0, 2.0, 2.0, 0.0, 0.0, 0.0]}, {"minimum_eV": 0.0, "height_A": -2.86, "nearest_neighbours_A": {"S": [2.5, 2.51, 2.51]}}], "crosses_this_far_from_the_axis_A": 0.1}, "structures": {"about": "Cartesian positions in Å, from r²SCAN+rVV10, of the guest and of 24 of the sheet's atoms about its way.", "cell": [[14.265, 8.236, 0.0], [-14.265, 8.236, 0.0], [0.0, 0.0, 17.0]], "empty": ["W 3.18 -0.07 0.00", "S -3.12 1.80 1.54", "S -3.12 1.80 -1.54", "S 1.66 -0.96 1.56", "S 1.66 -0.96 -1.56", "W -1.53 2.79 0.00", "S 0.00 1.92 1.56", "S 0.00 1.91 -1.56", "S -1.59 4.62 1.56", "S -1.59 4.62 -1.56", "W 1.53 2.79 0.00", "S 3.12 1.80 1.54", "S 3.12 1.80 -1.54", "S 1.59 4.62 1.56", "S 1.59 4.62 -1.56", "W -1.65 -2.72 0.00", "S 0.00 -3.61 1.54", "S 0.00 -3.61 -1.54", "W 1.65 -2.72 0.00", "S -4.80 -0.94 1.56", "S -4.80 -0.94 -1.56", "W -3.18 -0.07 0.00", "S -1.66 -0.96 1.56", "S -1.66 -0.96 -1.56"], "landing_from_above": ["Sn 0.00 -0.04 3.01", "W 3.25 0.00 0.06", "S -3.21 1.84 1.61", "S -3.12 1.81 -1.51", "S 1.90 -1.08 1.74", "S 1.61 -0.94 -1.40", "W -1.59 2.78 0.10", "S 0.00 2.17 1.85", "S 0.00 1.68 -1.21", "S -1.62 4.67 1.59", "S -1.57 4.55 -1.53", "W 1.59 2.78 0.10", "S 3.21 1.84 1.61", "S 3.12 1.81 -1.51", "S 1.62 4.67 1.59", "S 1.57 4.55 -1.53", "W -1.70 -2.75 -0.01", "S 0.00 -3.60 1.51", "S 0.00 -3.57 -1.55", "W 1.70 -2.75 -0.01", "S -4.86 -0.94 1.56", "S -4.77 -0.91 -1.57", "W -3.25 0.00 0.05", "S -1.90 -1.08 1.74", "S -1.61 -0.94 -1.40"], "deepest_minimum": ["Sn 0.06 0.03 0.00", "W 3.27 0.02 0.00", "S -3.16 1.82 1.54", "S -3.16 1.82 -1.54", "S 1.71 -1.00 1.58", "S 1.71 -1.00 -1.58", "W -1.61 2.86 0.00", "S -0.01 1.98 1.58", "S -0.01 1.98 -1.58", "S -1.59 4.64 1.58", "S -1.59 4.64 -1.58", "W 1.65 2.82 0.00", "S 3.20 1.85 1.56", "S 3.20 1.85 -1.56", "S 1.60 4.62 1.57", "S 1.60 4.62 -1.57", "W -1.68 -2.83 0.00", "S 0.00 -3.65 1.54", "S 0.00 -3.65 -1.54", "W 1.68 -2.83 0.00", "S -4.82 -0.94 1.58", "S -4.83 -0.94 -1.58", "W -3.29 -0.04 0.00", "S -1.72 -0.99 1.56", "S -1.72 -0.99 -1.57"], "top_of_the_path": ["Sn 0.00 0.05 1.88", "W 3.29 0.02 0.10", "S -3.27 1.85 1.66", "S -3.11 1.82 -1.46", "S 2.03 -1.16 1.80", "S 1.58 -0.91 -1.33", "W -1.62 2.79 0.17", "S 0.00 2.39 2.00", "S 0.00 1.58 -1.05", "S -1.64 4.72 1.62", "S -1.56 4.51 -1.51", "W 1.62 2.79 0.17", "S 3.27 1.85 1.66", "S 3.11 1.82 -1.46", "S 1.64 4.72 1.62", "S 1.56 4.51 -1.51", "W -1.73 -2.78 -0.01", "S 0.00 -3.60 1.50", "S 0.00 -3.56 -1.55", "W 1.73 -2.78 -0.02", "S -4.91 -0.95 1.57", "S -4.74 -0.90 -1.58", "W -3.29 0.02 0.10", "S -2.03 -1.16 1.80", "S -1.58 -0.91 -1.33"]}, "run_times": ["relaxation with r²SCAN+rVV10 in our DFT code (3 atoms): 5 s on 8 vCPUs (AMD EPYC).", "starting structures, relaxed by the learned potential PET-MAD-S 1.6 (80 atoms): 46 s on 4 vCPUs (AMD EPYC).", "r²SCAN+rVV10 relaxations in our DFT code, with searches for lower electronic states, 25 runs (80 to 81 atoms): 65 to 281 s each on 16 vCPUs (AMD EPYC, Intel Xeon).", "a search for resting places and paths, by the learned potential PET-MAD-S 1.6 (81 atoms): 265 s on 8 vCPUs (Intel Xeon).", "r²SCAN+rVV10 climbing elastic band in our DFT code, with a search for lower electronic states at its top (81 atoms): 768 s on 16 vCPUs (AMD EPYC).", "single points in our DFT code, with searches for lower electronic states, by r²SCAN+rVV10, rev-vdW-DF2, RPBE, 5 runs (1 to 81 atoms): 109 to 727 s each on 16 vCPUs (AMD EPYC).", "HSE06+rVV10 single point in our DFT code, started from r²SCAN+rVV10's, with searches for lower electronic states, 5 runs (1 to 81 atoms): 22 to 61 s each on one H200.", "single points in our DFT code, with searches for lower electronic states, by r²SCAN+rVV10 (80 atoms): 132 s on 16 vCPUs (AMD EPYC).", "r²SCAN+rVV10 relaxation of the solid metal in our DFT code (2 atoms): 19 s on 8 vCPUs (AMD EPYC)."]}